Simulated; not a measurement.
{"formula": "LaZn3Si2", "space_group": "C2/m", "property": "orbital make-up of the electronic states", "method": {"name": "r²SCAN, with Löwdin's projections of the states", "program": "our DFT code", "known_error": "In our tests on 61 crystals, our DFT code and VASP agreed within 0.05 eV on a centre and 1 point on a share nine times in ten, but another choice of orbitals often changes a share by 10 to 60% of itself, and typically moves a centre by 0.1 eV, or by 0.3 for an early metal's d and 0.7 for a metal's p."}, "notes": ["Our DFT code projects the states on free atoms' orbitals, made orthogonal by Löwdin's method, and our own script averages over energy, so counts and shares are approximate.", "A shell's centre is the mean energy of the middle 80% of its filled states, over all its element's atoms, and its marks are the means around their 10% and 90% points. Its count includes its share of the bonds, so a formally empty shell has one too.", "In our tests against measurement (in arXiv:1505.05245 and arXiv:2007.11150), r²SCAN put the d states of Zn and Cd 1.6 to 3.2 eV too high.", "Energies are from the Fermi level, and states are counted down to −12 eV, or −17 for La 5d, Zn 3d and Si 3p. A shell may have gaps between its marks, so its centre is a mean and needn't be a level. Weight in a distant band can pull a mark far out, and the centre too.", "Densities of states are of both spins, and are converged to about 5%, except beside narrow peaks and in dips. Those at the Fermi level are averaged over about 0.1 eV, so beside a steep edge they take in its tail.", "The d shell of La is wide enough to take in part of the neighbours' states, so its weight in the filled states and at the Fermi level can be too high.", "The f shell of La is empty in the free atom, so its count is mixed in from other states, and its weight in the filled states and at the Fermi level depends much on the projection."], "caution": "Some of these results are doubtful; see the notes after them.", "values": {"filled_shells": {"La 5d": {"electrons_per_atom": 2.6, "centre_eV": -3.08, "lower_mark_eV": -8.2, "upper_mark_eV": -0.6}, "La 4f": {"electrons_per_atom": 0.2, "centre_eV": -1.75, "lower_mark_eV": -5.6, "upper_mark_eV": -0.2}, "Zn 3d": {"electrons_per_atom": 9.9, "centre_eV": -8.18, "lower_mark_eV": -8.6, "upper_mark_eV": -7.7}, "Si 3p": {"electrons_per_atom": 3.6, "centre_eV": -3.77, "lower_mark_eV": -7.5, "upper_mark_eV": -1.4}}, "states_at_the_fermi_level_per_eV_per_atom": 0.31, "mean_states_per_eV_per_atom_in_ranges_from_the_fermi_level": {"−1.5 to 0 eV": 0.25, "−0.3 to 0 eV": 0.25, "0 to 0.3 eV": 0.36, "0 to 1.5 eV": 0.53}, "shares_at_the_fermi_level_percent": {"La 5d": 31, "Si 3p": 18, "La 4f": 8, "Zn 3d": 1, "the rest": 41}, "states_at_the_fermi_level_per_eV_per_atom_of_its_element": {"La 5d": 0.57, "La 4f": 0.16, "Zn 3d": 0.009, "Si 3p": 0.17}}, "structure": {"cell": {"a": 15.64, "b": 4.187, "c": 7.388, "beta": 113.79}, "sites": [["La", "4i", 0.1501, 0, 0.0771], ["Zn", "4i", 0.0355, 0, 0.3713], ["Zn", "4i", 0.3249, 0, 0.5615], ["Zn", "4i", 0.3749, 0, 0.2559], ["Si", "4i", 0.192, 0, 0.6674], ["Si", "4i", 0.4878, 0, 0.8312]], "relaxed_in": "r²SCAN", "starting_structure": "a calculated one from the Alexandria database"}, "ground_state": {"method": "r²SCAN", "program": "our DFT code", "energy_above_hull_meV_per_atom": 116, "magnetic_order": "none"}, "notes_on_the_results": {"notes": ["Within 1.5 eV of the Fermi level the density of states, per eV and atom and averaged over about 0.1 eV, is highest (0.87) at the upper end of that range. Within 1.5 eV of the Fermi level it is lowest (0.21) at −0.75 eV.", "The rest of the states lies in shells that aren't named, such as most elements' outer s, or in no orbital, as between the atoms. At the Fermi level it is so large that the named shells are a poor description. Most metals' empty p shells aren't projected on, so their neighbours' counts and shares take in part of that weight."]}, "run_times": {"this_property": ["Our DFT code, r²SCAN single point with density of states (12 atoms, 486 k-points, 2,560-point k-mesh for the density of states): 53 s on 16 vCPUs (AMD EPYC)."]}}